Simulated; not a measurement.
{"series": "Interstitial He at the Lomer edge dislocation in diamond-cubic elements", "what_changes": "the host", "about": "These values are gathered from the members' own records, and the series may have further members that aren't given here. A pair of members is compared in the methods that have both. The methods disagree on it if two put it in opposite orders, each by more than any stated margin, and it's otherwise too close to tell if one is within that margin. Signs are counted likewise. A percentage is null where the mean size is within the margin. Agreement between methods doesn't show that they're right.", "quantities": [{"quantity": "the binding energy at the best place found, with the Fermi level at mid-gap unless a note says otherwise, in eV (positive for attraction)", "methods_and_checks": ["Plane-wave PAW DFT, on periodic arrays of dislocations 1 to 4 nm apart. r²SCAN relaxed the structures, and the other methods are single points. This kind of calculation missed its small check against measurements. In Si, r²SCAN binds neutral O 44% and neutral B 90% more strongly than measured, and neutral Au 53% more weakly, though measurements average over sites. A weaker check of sites, mostly against images of nitride alloys, passed with 9 of 10: in eight cases in GaN, AlN and diamond (four from one experiment) r²SCAN puts the solute on the observed side of the core, as its size alone would, and in GaN it picks the dislocation that gathers more Al, but not the one that gathers more Mg. Binding energies in other hosts, and the charge levels, are unchecked."], "members": [{"member": "diamond", "note": "Its record lists doubts.", "r²SCAN": 3.51, "HSE06": 3.42, "dielectric-dependent r²SCAN hybrid": 3.51}, {"member": "Si", "note": "Its record lists doubts.", "r²SCAN": 0.7, "HSE06": 0.66, "dielectric-dependent r²SCAN hybrid": 0.69}, {"member": "Ge", "note": "Its Fermi level is 12% of the way up the gap. In r²SCAN the clean cell would itself take up charge at that Fermi level, so the neutral line isn't the true reference there. Its record lists other doubts.", "r²SCAN": 0.56, "HSE06": 0.54, "dielectric-dependent r²SCAN hybrid": 0.56}], "agreement": {"margin": 0.03, "all methods": {"on_each_member's_sign": {"agree": 3, "disagree": 0}, "on_each_pair's_order": {"agree": 3, "disagree": 0}}, "HSE06 against r²SCAN": {"on_each_member's_sign": {"agree": 3, "disagree": 0}, "on_each_pair's_order": {"agree": 3, "disagree": 0}, "mean_difference": -0.05, "mean_absolute_difference_as_percent_of_the_mean_size": 3.1, "mean_absolute_difference_in_changes_between_members_as_percent_of_their_mean_size": 2.4}, "dielectric-dependent r²SCAN hybrid against r²SCAN": {"on_each_member's_sign": {"agree": 3, "disagree": 0}, "on_each_pair's_order": {"agree": 3, "disagree": 0}, "mean_difference": -0.00333, "mean_absolute_difference_as_percent_of_the_mean_size": 0.2, "mean_absolute_difference_in_changes_between_members_as_percent_of_their_mean_size": 0.3}}}]}